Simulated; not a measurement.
{"formula": "Ca6PdPt2", "space_group": "Immm", "property": "orbital make-up of the electronic states", "method": {"name": "r²SCAN, with Löwdin's projections of the states", "program": "our DFT code", "known_error": "In our tests on 61 crystals, our DFT code and VASP agreed within 0.05 eV on a centre and 1 point on a share nine times in ten, but another choice of orbitals often changes a share by 10 to 60% of itself, and typically moves a centre by 0.1 eV, or by 0.3 for an early metal's d and 0.7 for a metal's p."}, "notes": ["Our DFT code projects the states on free atoms' orbitals, made orthogonal by Löwdin's method, and our own script averages over energy, so counts and shares are approximate.", "A shell's centre is the mean energy of the middle 80% of its filled states, over all its element's atoms, and its marks are the means around their 10% and 90% points. Its count includes its share of the bonds, so a formally empty shell has one too.", "Energies are from the Fermi level, and states are counted down to −12 eV. A shell may have gaps between its marks, so its centre is a mean and needn't be a level. Weight in a distant band can pull a mark far out, and the centre too.", "Densities of states are of both spins, and are converged to about 5%, except beside narrow peaks and in dips. Those at the Fermi level are averaged over about 0.1 eV, so beside a steep edge they take in its tail.", "The empty d shell of Ca is projected on for the shares, and not for the counts.", "The d shell of Ca is wide enough to take in part of the neighbours' states, so its weight at the Fermi level can be too high.", "These states are calculated without spin–orbit coupling, which would split Pt 5d."], "caution": "Some of these results are doubtful; see the notes after them.", "structure": {"cell": {"a": 4.925, "b": 6.969, "c": 14.782}, "sites": [["Ca", "4g", 0, 0.2532, 0], ["Ca", "8l", 0, 0.2484, 0.332], ["Pd", "2b", 0, 0.5, 0.5], ["Pt", "4j", 0.5, 0, 0.3334]], "relaxed_in": "r²SCAN", "starting_structure": "a calculated one from the Alexandria database"}, "values": {"filled_shells": {"Pd 4d": {"electrons_per_atom": 9.7, "centre_eV": -2.99, "lower_mark_eV": -3.2, "upper_mark_eV": -2.8}, "Pt 5d": {"electrons_per_atom": 9.6, "centre_eV": -3.09, "lower_mark_eV": -3.3, "upper_mark_eV": -2.9}}, "states_at_the_fermi_level_per_eV_per_atom": 0.26, "mean_states_per_eV_per_atom_in_ranges_from_the_fermi_level": {"−1.5 to 0 eV": 0.44, "−0.3 to 0 eV": 0.19, "0 to 0.3 eV": 0.31, "0 to 1.5 eV": 0.85}, "shares_at_the_fermi_level_percent": {"Ca 3d": 49, "Pt 5d": 3, "Pd 4d": 1, "the rest": 47}, "states_at_the_fermi_level_per_eV_per_atom_of_its_element": {"Ca 3d": 0.19, "Pd 4d": 0.028, "Pt 5d": 0.039}}, "ground_state": {"method": "r²SCAN", "program": "our DFT code", "energy_above_hull_meV_per_atom": 39, "magnetic_order": "none"}, "notes_on_the_results": {"notes": ["Within 1.5 eV of the Fermi level the density of states, per eV and atom and averaged over about 0.1 eV, is highest (1.41) at +1.35 eV. Within 1.5 eV of the Fermi level it is lowest (0.10) at the lower end of that range.", "The rest of the states lies in shells that aren't named, such as most elements' outer s, or in no orbital, as between the atoms. At the Fermi level it is so large that the named shells are a poor description. Most metals' empty p shells aren't projected on, so their neighbours' counts and shares take in part of that weight."]}, "run_times": {"this_property": ["Our DFT code, r²SCAN single point with density of states, 2 runs (9 atoms, 8×8×8 k-mesh, 14×14×14 k-mesh for the density of states): 47 to 54 s each on 16 vCPUs (AMD EPYC).", "Of these, the runs added for the analysis of the shells (methods run: r²SCAN) used 14 vCPU-minutes.", "Of these, the runs added for the analysis of the Fermi level (methods run: r²SCAN) used 13 vCPU-minutes.", "A calculation may also rest on runs that weren't added for it."]}}